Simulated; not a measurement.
{"material": "amorphous La₅₉Si₃₆Al₅ oxynitride with 21% N", "nominal_atomic_percent": {"Al": 1.98, "La": 23.41, "N": 12.67, "O": 47.66, "Si": 14.28}, "how_its_cells_were_made": "The learned potential PET-MAD-S 1.6 cooled 6 melts of about 100 atoms (starting temperature 3900 to 4100 K) at 85 to 90 K/ps, with its pressure corrected to DFT's, to 45% of their starting temperature, and then to 300 K in a few ps. VASP, in r²SCAN+rVV10 without spin, then relaxed each glass's atoms and volume at 0 K. Springs kept the hot anions from pairing. So fast a quench leaves more disorder than a real glass has, and the composition may really crystallise or unmix.", "cell": "Number 4 of 6. One cell's values scatter about the glass's.", "atoms_in_the_cell": {"Al": 2, "La": 23, "N": 13, "O": 46, "Si": 14}, "structure": {"method": "A learned potential's quench, last relaxed in r²SCAN+rVV10 by our DFT code.", "cubic_cell_side_angstrom": 11.394, "positions_angstrom": {"Al": [[5.77, 11.1, 3.36], [4.81, 10.99, 0.62]], "La": [[6.95, 7.9, 7.11], [8.1, 0.38, 5.37], [9.98, 2.89, 10.26], [0.09, 1.09, 6.92], [1.61, 4.93, 8.26], [0.37, 2.01, 2.02], [0.41, 4.73, 4.76], [6.8, 5.83, 1.22], [5.52, 4.25, 9.48], [6.13, 11.29, 9.15], [7.38, 8.43, 10.83], [3.61, 8.19, 9.29], [2.81, 10.47, 4.16], [10.87, 8.06, 8.75], [5.52, 2.56, 1.94], [7.76, 4.98, 5.0], [10.2, 8.15, 5.2], [2.66, 1.93, 10.67], [4.77, 2.24, 6.08], [0.16, 8.54, 1.06], [2.24, 5.28, 0.5], [3.89, 6.91, 4.16], [8.4, 0.11, 1.27]], "N": [[10.4, 10.93, 5.34], [10.68, 0.54, 9.24], [1.9, 0.19, 8.97], [2.91, 6.48, 6.56], [2.46, 5.21, 3.14], [10.11, 5.44, 9.54], [7.57, 4.1, 2.64], [7.25, 2.72, 6.01], [1.97, 9.09, 7.61], [4.27, 10.83, 7.65], [5.03, 0.05, 4.99], [8.42, 0.96, 7.81], [8.05, 3.65, 8.81]], "O": [[0.69, 3.35, 11.28], [8.31, 1.02, 10.47], [3.98, 8.84, 2.66], [10.43, 3.81, 2.93], [5.93, 8.86, 9.15], [4.34, 3.23, 3.89], [8.23, 5.9, 7.37], [0.42, 7.03, 6.75], [0.42, 3.41, 6.84], [4.8, 1.07, 11.06], [9.3, 2.45, 1.1], [1.66, 2.73, 3.97], [6.73, 10.32, 6.76], [5.42, 4.22, 0.37], [7.98, 7.99, 1.87], [4.85, 7.38, 0.42], [3.72, 9.71, 0.11], [4.76, 8.81, 5.79], [6.45, 10.44, 0.34], [9.91, 0.62, 2.94], [6.98, 0.92, 2.89], [6.82, 9.73, 3.4], [6.08, 6.94, 3.21], [8.59, 10.06, 9.57], [0.08, 6.19, 0.65], [4.98, 6.36, 8.35], [10.49, 9.41, 3.0], [4.0, 4.18, 7.28], [0.93, 11.25, 3.16], [9.29, 8.51, 7.25], [3.11, 4.02, 9.91], [9.7, 7.61, 11.05], [5.94, 2.15, 8.26], [5.51, 5.88, 5.81], [1.81, 8.34, 4.89], [2.12, 0.13, 6.24], [2.94, 2.92, 1.67], [9.2, 4.99, 0.71], [0.36, 9.61, 10.37], [9.9, 5.85, 4.77], [7.43, 6.04, 9.93], [2.31, 7.7, 1.06], [1.85, 6.69, 9.67], [4.47, 0.11, 2.26], [7.9, 7.82, 4.74], [0.83, 0.51, 0.1]], "Si": [[9.05, 0.2, 9.21], [8.49, 5.29, 8.85], [2.86, 3.58, 3.22], [2.57, 10.73, 7.64], [5.15, 10.31, 6.27], [7.2, 8.15, 3.3], [10.8, 10.88, 3.71], [9.09, 3.82, 2.0], [1.86, 7.83, 6.47], [3.78, 8.39, 1.12], [0.6, 11.19, 10.02], [4.37, 5.74, 6.96], [7.54, 2.46, 7.69], [10.13, 6.01, 11.16]]}}, "density": {"method": "The volume that VASP's r²SCAN+rVV10 gave after the learned potential's quench.", "known_error": "It was 4% from the measured density (root mean square) in 45 oxide glasses and dense films.", "g_per_cm3": 5.12}, "thermal_conductivity": {"method": "Calculated by the harmonic theory of Allen and Feldman, in r²SCAN+rVV10 without spin, by our plane-wave PAW DFT code. That relaxed the cell's atoms again at its volume, to 0.003 eV/Å, and found its force constants by perturbation theory, at 500 eV and Γ. They were interpolated to 4×4×4 wavevectors, with the long-ranged forces of the Born charges. A mode's diffusivity sums its couplings to the others by the heat flux, and we gave that sum's delta function a Gaussian's standard deviation of 1.1 meV, which is four spacings of the lower half of the modes. The modes have Bose–Einstein statistics, and the structure is frozen at every temperature. Anharmonicity, the long free paths of sound waves, any electrons' heat and a film's interfaces are left out.", "known_error": "It usually reads low, and it failed its check on films. For about 55 bulk oxide glasses at room temperature, it gave a median 0.8 of the measured value, and 0.65 to 1.1 for eight in ten. About a quarter of those were measured as diffusivities, which we multiplied by our own heat capacities. For 19 oxide and nitride films the median was 0.8 too, but that range was 0.5 to 1.6, and it predicted the changes between one laboratory's films no better than assuming none. In–Zn and In–Ga–Zn oxides read 0.45 to 0.75, and no oxide of Hf or Zr could be checked. Other temperatures are nearly unchecked, and the cold values can be much lower still, as Si₃N₄'s was at 100 K.", "cautions": ["Some of these results are doubtful; see the notes after them."], "at_300_k_w_per_m_k": 0.654, "along_x_y_and_z_at_300_k_w_per_m_k": [0.618, 0.678, 0.667], "by_temperature_w_per_m_k": {"100 K": 0.369, "150 K": 0.483, "200 K": 0.562, "250 K": 0.616, "300 K": 0.654, "400 K": 0.703, "500 K": 0.73, "600 K": 0.747}, "notes_on_the_results": {"cautions": ["In this cell, some interpolated modes away from Γ are imaginary, and are left out."]}}, "dielectric_response": {"method": "Perturbation theory in r²SCAN+rVV10 by our DFT code, on a shifted 2×2×2 mesh, with the ions' part from the harmonic modes at Γ. One soft mode can dominate that part in a cell.", "known_error": "These weren't themselves checked against measurements. In 356 oxide cells both constants were a median 2% above those of a method in VASP, whose static constant erred by about 25% against measured oxides. That one was 1.6 to 1.8 times too high for five of nine films with much La or Zr, and only 0.4 to 0.6 of the four highest measured constants, those of Nb₂O₅, SrTa₂O₆, LaLuO₃ and a bismuth borate.", "electronic_dielectric_constant": 3.94, "static_dielectric_constant": 18.6, "mean_born_charges_e": {"Al": 2.65, "La": 4.04, "N": -2.65, "O": -2.32, "Si": 3.05}}, "run_times": ["r²SCAN+rVV10 relaxation, perturbation theory with a field and Allen–Feldman sums in our DFT code (98 atoms): 408 s on 16 vCPUs (AMD EPYC)."]}